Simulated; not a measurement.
{"title": "Hf dissolved in W₂C", "series": ["Guests in W₂C, on the W site", "Hf in conducting carbides, on a metal's site"], "method": "Plane-wave PAW DFT in our DFT code, in a neutral periodic cell of the ideal crystal, of fixed size, at 0 K, with no zero-point energy or spin–orbit coupling. The learned potential PET-OMat-S 1.0 proposed starting structures, and gives none of the values. r²SCAN relaxed them with quicker settings: a 2×2×2 k-mesh, a smearing of 0.2 eV, coarser grids, larger cores for a host's late metals, and plane waves that fade out around 390 eV. r²SCAN's energies are single points at those structures, on a 6×6×6 mesh (interpolated from a coarser one) with that cutoff at 390 eV and a search for lower electronic and magnetic states, and are extrapolated from a smearing of 0.1 eV to none. PBEsol, RPBE and optB86b-vdW gave single points on the coarse mesh, with spin only where r²SCAN has moments and with those structures stretched to each one's own lattice, and take r²SCAN's correction for the mesh.", "definitions": "A solution energy is that of putting one guest atom in the crystal, and is positive where that costs energy. The guest comes from hexagonal close-packed Hf. A removed host atom goes to a reservoir at either of two limits. Each is where the host meets that pure element (body-centred cubic W; diamond) or, if that comes first, where the other element's vacancies cost nothing. Each method has its own limits, which are named as in r²SCAN. These are outer bounds, which ignore antisites, the host's other compounds and any that the guest would form. A relaxation volume is by how much the defect would swell the crystal at a fixed shape (which the bulk modulus also assumes), from the cell's pressure. The strain energy is roughly what that swelling would take off the solution energy, and hasn't been taken off. A route's highest saddle includes the making of any vacancy, and so is its activation energy in equilibrium, along its easiest direction. Routes and sites that aren't listed aren't compared, and may be lower.", "known_errors": "These solution energies haven't been checked against measurements. In compounds, activation energies were on average 51% off the measured ones, and 9 of 10 were too high. That misses our mark for the values. In tests, a final mesh 1.6 times as dense moved 9 solution energies by 0.03 eV on average (0.9% of their size, and 0.06 eV at most). Cells of twice the size moved 15 solution energies by 0.05 eV on average (1.4% of their size, and 0.19 eV at most). VASP in our DFT code's place moved 9 solution energies by 0.01 eV on average (0.3% of their size, and 0.03 eV at most).", "host": {"name": "W₂C", "structure": "ε-Fe₂N type, a hexagonal metal with half its octahedral holes filled", "space_group": "P-31m (162)", "r²SCAN lattice constants, Å": [5.226, 5.226, 4.745], "r²SCAN bulk modulus, GPa": 352, "supercell": "108 sites, at least 11.48 Å from their images", "formation energy, eV per atom": {"r²SCAN": -0.03, "PBEsol": -0.08, "RPBE": -0.05, "optB86b-vdW": -0.07}, "r²SCAN mean Bader charges, e": {"W": 0.89, "C": -1.78}, "r²SCAN chemical potentials, in eV from the pure elements'": {"W-rich": {"W": 0.0, "C": -0.08}, "C-rich": {"W": -0.04, "C": 0.0}}}, "sites": {"on the W site": {"solution energy, eV": {"against pure W": {"r²SCAN": -1.56, "PBEsol": -1.37, "RPBE": -1.32, "optB86b-vdW": -1.41}, "W-rich": {"r²SCAN": -1.56, "PBEsol": -1.39, "RPBE": -1.35, "optB86b-vdW": -1.43}, "C-rich": {"r²SCAN": -1.6, "PBEsol": -1.49, "RPBE": -1.4, "optB86b-vdW": -1.51}}, "agreement": "r²SCAN, PBEsol, RPBE and optB86b-vdW put its value against pure W from -1.56 to -1.32 eV, a spread of 15% of r²SCAN's value.", "in r²SCAN": {"guest's nearest atoms' distances, Å": {"C": [2.18, 2.19, 2.19]}, "guest's Bader charge, e": 1.67, "guest's Bader volume, Å³": 11.7, "guest's moment, μB": 0.0, "relaxation volume, Å³": 3.9, "those distances in the perfect crystal, Å": {"C": [2.1, 2.12, 2.12]}, "guest's distance from the site, Å": 0.04, "largest move of a host atom, Å": 0.09, "strain energy of the fixed cell, eV": 0.01, "atoms around the guest (x y z from it, Å)": "C -0.91 -1.58 1.19; C 1.78 -0.01 -1.27; C -0.90 1.54 -1.27; W 0.85 -1.55 2.34; W -1.76 -0.04 2.34; W 0.88 1.53 2.35; W 0.87 1.51 -2.44; W 2.63 1.50 -0.04; W -0.02 3.03 -0.04; W 0.90 -1.52 -2.47; W -1.76 0.02 -2.47; W -2.65 1.52 -0.07; W 2.64 -1.53 -0.07; W 0.01 -3.07 0.00; W -2.67 -1.53 0.00"}}}, "compared": {"W-rich": {"each route's highest saddle over the guest on its lowest site, eV": {"by W vacancies": {"r²SCAN": 4.38, "PBEsol": 4.97, "RPBE": 4.32, "optB86b-vdW": 4.64}}}, "C-rich": {"each route's highest saddle over the guest on its lowest site, eV": {"by W vacancies": {"r²SCAN": 4.34, "PBEsol": 4.87, "RPBE": 4.27, "optB86b-vdW": 4.57}}}}, "run_times": ["r²SCAN relaxation of the perfect supercell, in our DFT code (108 atoms): 67 s on 16 vCPUs (AMD EPYC).", "r²SCAN single points at the full cutoff, on the fine mesh with a search for lower electronic states, and on the coarse mesh, in our DFT code (108 atoms): 390 s on 32 vCPUs (AMD EPYC).", "single points in PBEsol, RPBE, optB86b-vdW, in our DFT code (108 atoms): 149 s on 8 vCPUs (AMD EPYC).", "relaxations of a reference crystal or molecule in each functional, in our DFT code, 8 runs (1 to 9 atoms): 4 to 70 s each on 8 vCPUs (AMD EPYC).", "a search for single sites' forms with the learned potential PET-OMat-S 1.0, which only proposes structures (108 atoms): 71 s on 4 vCPUs (AMD EPYC).", "r²SCAN relaxations of one site, in our DFT code (108 atoms): 97 s on 8 vCPUs (AMD EPYC 9755).", "r²SCAN single points at the full cutoff, on the fine mesh with a search for lower electronic states, and on the coarse mesh, in our DFT code (108 atoms): 31 s on one H100.", "single points in PBEsol, RPBE, optB86b-vdW, in our DFT code (108 atoms): 11 s on one H100."]}